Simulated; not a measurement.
{"formula": "Tl3TeCl7", "space_group": "Cm", "property": "relaxed structure and formation energy", "method": {"name": "r²SCAN+rVV10", "program": "our DFT code", "known_error": "On layered crystals in our tests, it missed measured formation enthalpies by 0.08 eV per atom and volumes by 1.9% on average. Its competing phases and elements may have used any of our builds. Put on one zero, their energies agreed within 0.13 meV per atom in nine of ten, but about one magnetic run in fifty ended in another state."}, "notes": ["A learned potential took the relaxation's first steps, and DFT finished it. No distortion of lower symmetry was looked for, except any that an order of spins or orbitals brings, so the crystal may be unstable against one.", "The values with spin–orbit coupling rest on a further run, with no atom moved. All the others leave it out. In our tests on six compounds, our DFT code and VASP differed by 0.01 eV per atom on average in the coupling's effect on the formation energy.", "The hull is built from a list of measured and predicted phases of these elements, in the same method. Most of those were relaxed by a learned potential and then loosely by DFT, which in a few left the potential's cell as it was.", "Without spin–orbit coupling, which lowers free atoms of Tl, Pb, Bi and Po, the cohesive energy is too high.", "A label such as Tl1 counts that element's sites, in the structure's order.", "The formation energy is relative to hcp Tl, trigonal Te and Cl₂ molecules.", "Our list of phases has no other structure of this formula, so none was compared.", "Without spin–orbit coupling, the gap in r²SCAN+rVV10 of a halide of Tl or Pb is typically about 10% too narrow.", "With spin–orbit coupling a gap in r²SCAN+rVV10 is usually too narrow, so it needn't be nearer the real one than the gap without."], "caution": "Some of these results are doubtful; see the notes after them.", "structure": {"cell": {"a": 11.014, "b": 9.215, "c": 8.386, "beta": 123.94}, "sites": [["Tl", "2a", 0, 0, 0], ["Tl", "4b", 0.0078, 0.2908, 0.5497], ["Te", "2a", 0.5037, 0, 0.0417], ["Cl", "2a", 0.326, 0, 0.1433], ["Cl", "2a", 0.6898, 0, 0.949], ["Cl", "2a", 0.9891, 0, 0.6416], ["Cl", "4b", 0.1475, 0.297, 0.2825], ["Cl", "4b", 0.3512, 0.1929, 0.7832]], "relaxed_in": "r²SCAN+rVV10", "before_relaxation": {"source": "a calculated one from the Alexandria database", "space_group": "Cm", "cell": {"a": 11.046, "b": 9.867, "c": 8.419, "beta": 120.63}, "sites": [["Tl", "2a", 0, 0, 0], ["Tl", "4b", 0.0084, 0.2723, 0.541], ["Te", "2a", 0.4969, 0, 0.0202], ["Cl", "2a", 0.3352, 0, 0.1536], ["Cl", "2a", 0.6659, 0, 0.8907], ["Cl", "2a", 0.9766, 0, 0.644], ["Cl", "4b", 0.1417, 0.3115, 0.2447], ["Cl", "4b", 0.3491, 0.1865, 0.7814]]}}, "values": {"formation_energy_eV_per_atom": -1.001, "energy_above_hull_meV_per_atom": 65, "cohesive_energy_eV_per_atom": 2.71, "band_gap_eV": 2.48, "gap_is_direct": true, "least_direct_gap_eV": 2.48, "density_g_per_cm3": 4.65, "volume_Å3_per_atom": 32.1, "magnetic_order": "none", "formation_energy_with_spin_orbit_eV_per_atom": -0.948, "band_gap_with_spin_orbit_eV": 2.37, "least_direct_gap_with_spin_orbit_eV": 2.37, "dimensions_of_bonding": 2, "is_polar": true, "nearest_neighbours_Å": {"Te–Cl": 2.53, "Tl–Cl": 2.83}, "neighbours": {"Tl1": "7 Cl at 2.94 to 3.38 Å", "Tl2": "7 Cl (1 at 2.83 and 6 at 3.26 to 3.42 Å)", "Te": "6 Cl (1 at 2.53, 2 at 2.55 and 3 at 2.57 Å) [TeCl₆ octahedron, angles 87 to 94°]", "Cl1": "1 Te at 2.53 Å and 1 Tl at 3.08 Å (Te–Cl–Tl 145°)", "Cl2, Cl4 and Cl5": "1 Te at 2.55 to 2.57 Å and 3 Tl at 3.20 to 3.39 Å", "Cl3": "3 Tl (2 at 2.83 and 1 at 2.94 Å)"}, "shortest_distances_of_other_pairs_Å": {"Tl–Tl": 3.86}, "lowest_mixture_of_other_formulas": [{"formula": "Tl2TeCl6", "space_group": "P2_1/c", "share_of_atoms": 0.818, "formation_energy_eV_per_atom": -1.033, "structure_is_by_analogy": true}, {"formula": "TlCl", "space_group": "Pm-3m", "share_of_atoms": 0.182, "formation_energy_eV_per_atom": -1.214, "structure_is_from": "the Materials Project"}], "energy_above_that_mixture_meV_per_atom": 65}, "notes_on_the_results": {"notes": ["The crystal's relaxation moved far from the starting structure.", "Through its 7 Cl, each Tl shares edges with 6 Tl and 2 Te, and corners with 2 Tl and 2 Te. Through its 6 Cl, Te shares edges with 6 Tl, and corners with 6 Tl.", "The strongest bonds, judged by their lengths, form layers, and the shortest contact between those is Tl–Cl at 3.35 Å.", "The Tl₂TeCl₆ in the mixture lies 2 meV per atom below a measured form, which is in space group Fm-3m (COD 1010192).", "No moments survive from a start with parallel spins.", "The band gap is direct, at Γ."]}, "run_times": {"relaxation_and_ground_state": ["The learned potential PET-MAD, first guess at the structure, which DFT may not use (11 atoms): 11 s on 4 vCPUs (AMD EPYC).", "Our DFT code, r²SCAN+rVV10 single point, 2 runs (11 atoms): 8 s (24 k-points) and 15 s (32 k-points, spin-polarised) on 4 vCPUs (AMD EPYC).", "Our DFT code, r²SCAN+rVV10 relaxation, 2 runs (11 atoms): 12 s (32 k-points, 10 steps) and 15 s (120 k-points, 2 steps) on 16 vCPUs.", "Our DFT code, r²SCAN+rVV10 single point with band energies (11 atoms, 36 k-points, bands at 76 k-points): 6 s on 16 vCPUs (AMD EPYC).", "Our DFT code, r²SCAN+rVV10 single point with band energies (11 atoms, 36 k-points, bands at 23 k-points): 26 s on 4 vCPUs (Intel Xeon).", "Our DFT code, r²SCAN+rVV10+SOC single point with band energies, 2 runs (11 atoms, 24 k-points): 14 s (with a search for the band edges over many further k-points) and 17 s (bands at 9 k-points) on 16 vCPUs (Intel Xeon).", "Together these used 21 vCPU-minutes."]}}